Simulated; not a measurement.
{"formula": "Au5In2Sb2", "space_group": "P-1", "property": "electric field gradients and quadrupole couplings", "method": {"name": "r²SCAN", "program": "dft", "known_error": "These runs use's own PAW data, which differ from the ground state's."}, "notes": ["The gradients are for atoms at rest. Vzz is the tensor's principal value of largest size. A coupling is the size of eQVzz/h, for the isotope's tabulated quadrupole moment Q (Stone, IAEA, INDC(NDS)-0833, 2021). A site's number counts its element's sites in the structure's order.", "Spin–orbit coupling is left out, which can move the gradients at and beside Au, In and Sb. In our tests it moved some heavy elements' by next to nothing, and Bi's in Bi₂Se₃ by over half.", "The remaining notes are on the crystal's structure and ground state.", "The crystal's structure is within 0.1 Å of space group C2/m."], "caution": "Some of these results are doubtful; see the notes after them.", "values": {"sites": {"Au1": {"Vzz_1e21_V_per_m2": -21.0, "asymmetry": 0.26, "Vzz_axis": "towards a neighbouring Sb", "isotope": "197Au", "quadrupole_coupling_size_MHz": 278, "highest_NQR_line_MHz": 141}, "Au2": {"Vzz_1e21_V_per_m2": 4.02, "asymmetry": 0.08, "Vzz_axis": "at 76° to its shortest bond (to In)", "isotope": "197Au", "quadrupole_coupling_size_MHz": 53.2, "highest_NQR_line_MHz": 26.6}, "Au3": {"Vzz_1e21_V_per_m2": 12.2, "asymmetry": 0.87, "Vzz_axis": "along its bonds to Au and In", "isotope": "197Au", "quadrupole_coupling_size_MHz": 161, "highest_NQR_line_MHz": 90.2}, "In": {"Vzz_1e21_V_per_m2": -3.3, "asymmetry": 0.76, "isotope": "115In", "quadrupole_coupling_size_MHz": 61.7, "highest_NQR_line_MHz": 9.79}, "Sb": {"Vzz_1e21_V_per_m2": null}}}, "structure": {"cell": {"a": 4.11, "b": 6.877, "c": 8.644, "alpha": 116.71, "beta": 90.51, "gamma": 107.23}, "sites": [["Au", "1a", 0, 0, 0], ["Au", "2i", 0.341, 0.6814, 0.2248], ["Au", "2i", 0.3275, 0.6557, 0.5483], ["In", "2i", 0.3241, 0.6491, 0.8823], ["Sb", "2i", 0.0137, 0.0271, 0.3265]], "relaxed_in": "r²SCAN", "starting_structure": "a calculated one from the Alexandria database"}, "ground_state": {"method": "r²SCAN", "program": "dft", "energy_above_hull_meV_per_atom": 45, "magnetic_order": "none"}, "notes_on_the_results": {"notes": ["In 10²¹ V/m², Vzz comes out as −1.91 (asymmetry 0.76) at Sb. That isn't given as a value, since it changes much with the k-points.", "At Au1, a coarser mesh of k-points changes the gradient by 5%.", "At Au2, a coarser mesh of k-points changes the gradient by 9%.", "By Löwdin's projections in the DFT code, Au1's d orbitals hold 9.63 electrons, and dxy + dx²−y² − (dxz + dyz)/2 − dz² is +0.06, with z along the axis of Vzz; Au2's d orbitals hold 9.68 electrons, and dxy + dx²−y² − (dxz + dyz)/2 − dz² is −0.04, with z along the axis of Vzz; Au3's d orbitals hold 9.66 electrons, and dxy + dx²−y² − (dxz + dyz)/2 − dz² is −0.06, with z along the axis of Vzz. These counts move charge from anions to cations, so they compare only between sites with like neighbours, and to about 0.03 electron. A positive imbalance makes Vzz more positive, but uneven p orbitals, which aren't counted, often outweigh it.", "The gradient at Au1, Au2 and Au3 is less sure than the known error says. Those of linear gold(I) were 11 to 38% too small, and those of square-planar gold(III) up to 1.9 mm/s off, most of all where the measured one is near zero.", "At In, a coarser mesh of k-points may change the gradient by up to a quarter, or by 0.04 × 10²¹ V/m² where it is small.", "Where the asymmetry is near 1, Vzz's sign and axis say little.", "The remaining notes are on the crystal's structure and ground state.", "The crystal's relaxation moved far from the starting structure."]}, "run_times": {"this_property": ["r²SCAN single point with electric field gradients (9 atoms, 2,040 k-points): 93 s on 16 vCPUs (Intel Xeon).", "r²SCAN single point with electric field gradients on a coarser k-mesh as a check (9 atoms, 1,040 k-points): 92 s on 16 vCPUs (Intel Xeon).", "r²SCAN single point (9 atoms, 420 k-points): 29 s on 16 vCPUs (Intel Xeon).", "Together these used 57 vCPU-minutes."]}}